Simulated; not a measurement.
{"formula": "MnCl3F4", "space_group": "P-1", "property": "magnetic ground state among collinear orders", "method": {"name": "r²SCAN+rVV10", "program": "dft", "known_error": "On oxides and halides that come out as metals without a U in our tests, it told rightly whether a magnet has a net moment or is an antiferromagnet in 25 of 44, and gave moments to 32 of 38 that have no magnetic order. Its competing phases and elements may have used any of our builds. Put on one zero, their energies agreed within 0.13 meV per atom in nine of ten, but about one magnetic run in fifty ended in another state."}, "notes": ["The moments are spins alone, and a site's is that within a sphere whose radius is about 0.4 of its atom's shortest bond.", "A label such as Cl2 counts that element's sites, in the structure's order.", "Plain r²SCAN's moments in the antiferromagnetic metals that we tested were about right where the measured ones are large, but 1 to 2 μB too high where those are about 2 μB or less. Plain r²SCAN also gives moments, small or large, to many metals that have no magnetic order.", "Without a U, r²SCAN+rVV10 can turn an insulating oxide or halide with moments into a metal."], "caution": "Some of these results are doubtful; see the notes after them.", "structure": {"cell": {"a": 3.768, "b": 8.927, "c": 9.462, "alpha": 113.82, "beta": 93.2, "gamma": 89.15}, "sites": [["Mn", "2i", 0.0158, 0.1064, 0.1702], ["Cl", "2i", 0.5743, 0.6186, 0.3967], ["Cl", "2i", 0.6195, 0.1884, 0.6328], ["Cl", "2i", 0.6063, 0.5985, -0.0042], ["F", "2i", -0.0055, 0.1203, -0.0276], ["F", "2i", 0.0412, 1.0587, 0.3306], ["F", "2i", 0.0198, 0.3165, 0.2704], ["F", "2i", 0.485, 0.9006, 0.8401]], "relaxed_in": "r²SCAN+rVV10", "starting_structure": "a calculated one from the Alexandria database"}, "values": {"magnetic_order": "antiferromagnetic", "kind_of_order_is_decided_in_this_method": true, "net_moment_μB_per_formula_unit": 0.0, "site_moments_μB": {"Mn": [2.57, -2.57], "Cl2": [0.06, -0.06], "Cl1": [0.05, -0.05], "Cl3": [0.05, -0.05], "F3": [0.07, -0.07], "F2": [0.07, -0.07]}, "list_of_orders": [{"order": "the ground state's order (spins opposed in all of the Mn–Mn pairs at 3.00 Å, none at 3.77 Å, none at 7.23 Å and all at 7.28 Å)", "energy_meV_per_magnetic_atom": -4.8}, {"order": "spins opposed in all of the Mn–Mn pairs at 3.00 Å, none at 3.77 Å, all at 7.23 Å and all at 7.28 Å", "energy_meV_per_magnetic_atom": -4.2}, {"order": "parallel spins", "energy_meV_per_magnetic_atom": 0}, {"order": "spins opposed in all of the Mn–Mn pairs at 3.00 Å, none at 3.77 Å, none at 7.23 Å and none at 7.28 Å", "energy_meV_per_magnetic_atom": 2.2}, {"order": "spins opposed in all of the Mn–Mn pairs at 3.00 Å, all at 3.77 Å, all at 7.23 Å and all at 7.28 Å", "energy_meV_per_magnetic_atom": 122}]}, "ground_state": {"method": "r²SCAN+rVV10", "program": "dft", "energy_above_hull_meV_per_atom": 28}, "notes_on_the_results": {"notes": ["By their coarse meshes of k-points, the list's energies can be several meV off.", "The crystal's relaxation moved far from the starting structure.", "Spins are opposed in all of the Mn–Mn pairs at 3.00 Å and in none at 3.77 Å. The spins form (011) layers 2.2 to 2.8 Å apart, two up and two down. The pairs that F bridges at over 140° are Mn–F–Mn at 3.77 Å (174°), all parallel.", "This is the lowest state found from 35 collinear starts. The list's distances and energies, per Mn, are from rougher runs with fewer k-points, on one structure close to the final one. With the two compared states relaxed and with the full k-points, this state lies 5.3 meV per Mn below parallel spins. The list leaves out further states, from +7.5 up."]}}